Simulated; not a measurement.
{"material": "amorphous Ge₃₈As₃₁Te₃₁", "nominal_atomic_percent": {"As": 31.0, "Ge": 38.0, "Te": 31.0}, "how_its_cells_were_made": "A learned potential (a NEP) cooled 6 melts of about 100 atoms (starting temperature 1200 K) at 0.7 K/ps, under 0.3 GPa, and another, PET-MAD, annealed them. VASP, in r²SCAN+rVV10 without spin, then relaxed each glass's atoms and volume at 0 K. The melts were cooled under a load, which was chosen to bring six trial glasses near their measured densities. So fast a quench leaves more disorder than a real glass has, and the composition may really crystallise or unmix.", "cell": "Number 5 of 6. One cell's values scatter about the glass's.", "atoms_in_the_cell": {"As": 30, "Ge": 37, "Te": 30}, "structure": {"method": "A learned potential's quench, last relaxed in r²SCAN+rVV10 by our DFT code.", "cubic_cell_side_angstrom": 14.018, "positions_angstrom": {"As": [[3.15, 7.76, 12.42], [7.97, 9.45, 0.31], [5.01, 7.97, 4.92], [2.74, 8.43, 5.79], [4.97, 9.6, 3.0], [5.81, 2.41, 5.88], [8.19, 3.98, 9.96], [13.45, 7.43, 6.64], [8.42, 13.17, 2.58], [10.27, 13.05, 12.87], [0.51, 8.62, 10.27], [6.64, 8.13, 1.97], [8.15, 10.36, 5.25], [2.09, 11.48, 3.2], [11.71, 6.86, 13.69], [10.79, 8.56, 12.05], [14.01, 8.87, 0.04], [14.0, 6.73, 12.76], [5.43, 8.68, 12.16], [2.31, 9.64, 13.8], [6.85, 1.05, 2.26], [2.65, 1.23, 1.8], [3.66, 9.56, 8.71], [7.87, 12.9, 12.47], [4.03, 2.28, 0.04], [10.9, 1.15, 11.81], [8.37, 2.02, 0.46], [7.04, 1.19, 12.56], [9.28, 7.53, 8.06], [0.49, 13.12, 3.99]], "Ge": [[6.25, 1.26, 8.03], [7.44, 11.89, 0.68], [13.71, 13.5, 1.69], [3.12, 8.45, 1.85], [2.06, 3.45, 13.13], [7.91, 5.76, 6.87], [3.55, 6.4, 0.52], [8.77, 4.51, 0.71], [11.7, 3.44, 5.66], [8.75, 1.7, 10.79], [3.84, 13.14, 2.47], [2.68, 10.89, 5.56], [1.45, 1.53, 10.37], [12.67, 5.14, 7.39], [1.61, 10.82, 9.52], [5.02, 4.41, 0.98], [4.53, 11.23, 7.14], [9.97, 9.49, 6.69], [13.98, 0.14, 6.7], [7.14, 8.56, 8.6], [12.41, 11.73, 4.19], [9.01, 6.14, 4.7], [3.74, 1.36, 4.92], [12.75, 8.59, 8.68], [6.2, 9.52, 6.48], [0.93, 4.97, 4.48], [11.04, 7.36, 9.89], [8.34, 8.37, 3.77], [5.03, 10.5, 10.5], [5.3, 4.99, 5.69], [10.44, 1.6, 4.32], [11.66, 13.63, 9.98], [13.07, 9.74, 11.9], [9.99, 0.21, 0.95], [1.57, 13.68, 14.01], [4.58, 13.45, 8.31], [7.76, 2.2, 4.33]], "Te": [[0.14, 1.7, 12.92], [0.51, 11.15, 7.01], [9.1, 3.53, 7.49], [11.29, 5.32, 3.74], [10.02, 8.96, 1.92], [1.12, 5.3, 0.83], [11.28, 10.84, 8.53], [14.02, 2.36, 4.87], [6.73, 5.26, 13.16], [2.02, 4.24, 10.66], [5.48, 13.19, 4.48], [10.93, 13.33, 5.72], [5.66, 3.24, 9.66], [4.29, 13.02, 10.89], [11.95, 11.56, 1.6], [1.3, 5.19, 7.23], [13.55, 12.37, 11.6], [7.61, 10.67, 9.96], [8.57, 0.16, 8.66], [13.11, 1.64, 8.9], [1.26, 7.98, 3.65], [10.95, 4.43, 13.16], [5.82, 6.93, 10.18], [11.77, 4.87, 9.91], [2.6, 0.93, 7.44], [11.83, 9.04, 4.88], [3.44, 4.3, 3.75], [7.08, 4.74, 3.49], [12.04, 1.56, 1.91], [4.84, 11.9, 0.37]]}}, "density": {"method": "The volume that VASP's r²SCAN+rVV10 gave after the learned potential's quench.", "known_error": "It was about 4% under the measured density in 32 chalcogenide glasses and films.", "g_per_cm3": 5.28}, "thermal_conductivity": {"method": "Calculated by the harmonic theory of Allen and Feldman, in r²SCAN+rVV10 without spin, by our plane-wave PAW DFT code. That relaxed the cell's atoms again at its volume, to 0.003 eV/Å, and found its force constants by perturbation theory, at 300 eV and Γ. They were interpolated to 4×4×4 wavevectors. The long-ranged forces of the Born charges are left out in this cell, where the filled and empty levels at that k-point, which may be a defect's, lie within 0.5 eV, and the levels there are smeared by 0.05 eV. A mode's diffusivity sums its couplings to the others by the heat flux, and we gave that sum's delta function a Gaussian's standard deviation of 0.41 meV, which is four spacings of the lower half of the modes. The modes have Bose–Einstein statistics, and the structure is frozen at every temperature. Anharmonicity, the long free paths of sound waves, any electrons' heat and a film's interfaces are left out.", "known_error": "It usually reads low, and it failed its check on changes. For about 35 chalcogenide glasses and films at room temperature, it gave a median of about 0.75 of the measured value, and 0.6 to 1.15 for eight in ten. Most bulk selenides read about 0.7, as did Ge₂Sb₂Te₅, the best-measured film, while one laboratory's films and two Te-rich glasses mostly read high. It followed the changes among bulk Ge–Ga–Se glasses, but among like tellurides it did worse than assuming none. Other temperatures are unchecked, and many such glasses soften or crystallise below 600 K.", "at_300_k_w_per_m_k": 0.174, "along_x_y_and_z_at_300_k_w_per_m_k": [0.177, 0.172, 0.172], "by_temperature_w_per_m_k": {"100 K": 0.158, "150 K": 0.167, "200 K": 0.171, "250 K": 0.173, "300 K": 0.174, "400 K": 0.175, "500 K": 0.175, "600 K": 0.176}}, "run_times": ["r²SCAN+rVV10 relaxation, perturbation theory and Allen–Feldman sums in our DFT code (97 atoms): 803 s on 16 vCPUs (AMD EPYC)."]}